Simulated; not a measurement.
{"formula": "RbCuTiTe2Se", "space_group": "P2_1/m", "property": "electric field gradients and quadrupole couplings", "method": {"name": "r²SCAN+rVV10", "program": "dft", "known_error": "In our tests on 74 crystals, none a known magnet or with a U, 83 quadrupole couplings lay typically 10% from the measured ones, but small ones can be far off, and in four salts with nearly degenerate d orbitals Fe's Mössbauer splittings were mostly 1.6 to 3 times too large."}, "notes": ["The gradients are for atoms at rest. Vzz is the tensor's principal value of largest size. A coupling is the size of eQVzz/h, for the isotope's tabulated quadrupole moment Q (Stone, IAEA, INDC(NDS)-0833, 2021). A site's number counts its element's sites in the structure's order.", "Spin–orbit coupling is left out, which can move the gradients at and beside Te. In our tests it moved some heavy elements' by next to nothing, and Bi's in Bi₂Se₃ by over half.", "The gradients are those of the magnetic state, whose order, uneven filling of the orbitals or slight distortion can give a site a gradient or an asymmetry that the structure's symmetry forbids. Where it makes a site's atoms differ, the largest is given. An NQR line leaves out the hyperfine field of that order, which would split it."], "caution": "Some of these results are doubtful; see the notes after them.", "values": {"sites": {"Rb": {"Vzz_1e21_V_per_m2": -3.23, "asymmetry": 0.57, "isotope": "87Rb", "quadrupole_coupling_size_MHz": 10.4, "highest_NQR_line_MHz": 5.49}, "Cu": {"Vzz_1e21_V_per_m2": 0.36, "asymmetry": 0.91, "Vzz_axis": "at 12° to its shortest bond (to Te)", "isotope": "63Cu", "quadrupole_coupling_size_MHz": 1.93, "highest_NQR_line_MHz": 1.09}, "Ti": {"Vzz_1e21_V_per_m2": -2.23, "asymmetry": 0.01, "isotope": "49Ti", "quadrupole_coupling_size_MHz": 13.3, "highest_NQR_line_MHz": 2.85}, "Te1": {"Vzz_1e21_V_per_m2": -12.0, "asymmetry": 0.29}, "Te2": {"Vzz_1e21_V_per_m2": -13.0, "asymmetry": 0.42}, "Se": {"Vzz_1e21_V_per_m2": -5.28, "asymmetry": 0.21}}}, "structure": {"cell": {"a": 8.93, "b": 3.919, "c": 10.201, "beta": 114.64}, "sites": [["Rb", "2e", 0.2306, 0.25, 0.2323], ["Cu", "2e", 0.4239, 0.25, 0.9026], ["Ti", "2e", 0.8222, 0.25, 0.3522], ["Te", "2e", 0.3968, 0.25, 0.6407], ["Te", "2e", 0.7451, 0.25, 0.0606], ["Se", "2e", 0.9759, 0.25, 0.6294]], "relaxed_in": "r²SCAN+rVV10", "starting_structure": "a calculated one from the Open Quantum Materials Database"}, "ground_state": {"method": "r²SCAN+rVV10", "program": "dft", "energy_above_hull_meV_per_atom": 9, "magnetic_order": "ferromagnetic", "kind_of_order_is_decided_in_this_method": false}, "notes_on_the_results": {"notes": ["At Cu, a coarser mesh of k-points changes the gradient by 13%.", "By Löwdin's projections, Cu's d orbitals hold 9.79 electrons, and dxy + dx²−y² − (dxz + dyz)/2 − dz² is +0.01, with z along the axis of Vzz. These counts move charge from anions to cations, so they compare only between sites with like neighbours, and to about 0.03 electron. A positive imbalance makes Vzz more positive, but uneven p orbitals, which aren't counted, often outweigh it.", "At Rb, Ti, Te1, Te2 and Se, a coarser mesh of k-points may change the gradient by up to a quarter, or by 0.04 × 10²¹ V/m² where it is small.", "Where the asymmetry is near 1, Vzz's sign and axis say little.", "The remaining notes are on the crystal's structure and ground state.", "The magnetic order is undecided, since no order with opposed spins was tried. DFT often gives a metal weak moments that the real one lacks, so this one's may not be real."]}, "run_times": {"this_property": ["r²SCAN+rVV10 single point with electric field gradients, 2 runs (12 atoms, spin-polarised): 2.7 min (270 k-points) and 4.0 min (588 k-points) on 16 vCPUs (Intel Xeon).", "r²SCAN+rVV10 single point (12 atoms, 270 k-points, spin-polarised): 2.4 min on 16 vCPUs (Intel Xeon).", "Together these used 2.4 vCPU-hours."]}}